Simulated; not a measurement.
{"formula": "UZr2F12", "space_group": "C2/m", "property": "Bader charges", "method": {"name": "r²SCAN+U (U = 1 eV on uranium), with Bader's analysis of the density", "program": "our DFT code", "known_error": "In our tests on over 100 crystals, our DFT code's and VASP's mean charges of an element differed by 0.01 e in the median, and by about 0.3 e at most, in perchlorates, where our DFT code's match a calculation with all the electrons."}, "notes": ["A Bader charge is not an oxidation state: in a salt it's usually smaller, and in an alloy it also counts how the atoms share the space.", "Our own script averages the atoms' charges, and gives any maximum of the density on a bond between two like atoms of a non-metal or metalloid to those atoms.", "The values leave out spin–orbit coupling.", "The remaining notes are on the crystal's structure and ground state.", "The ground state's moments on uranium are the spins alone, without the orbital moments that spin–orbit coupling brings. The real moments on uranium, and their order, may be quite different, or they may vanish.", "In our tests on UO₂, CeO₂ and CeF₃, the gap in r²SCAN+U was about 1 to 3 eV too narrow (against the measured gaps in Chen and Kaltsoyannis, J. Phys. Chem. C 126, 11426, 2022; Lukens et al., Chemical Science, 2023; and Itoh et al., Journal of Luminescence, 2009).", "With spin–orbit coupling a gap in r²SCAN+U is usually too narrow, so it needn't be nearer the real one than the gap without.", "r²SCAN+U can choose the wrong magnetic order, or give one to a crystal that really has none."], "caution": "The crystal's structure or ground state is in some doubt; see the notes after the results.", "values": {"mean_charges_e": {"U": 3.01, "Zr": 2.93, "F": -0.74}, "mean_basin_volumes_Å3": {"U": 15.0, "Zr": 9.5, "F": 13.6}}, "structure": {"cell": {"a": 12.528, "b": 10.399, "c": 7.861, "beta": 128.38}, "sites": [["U", "4g", 0, 0.2209, 0], ["Zr", "4i", 0.1888, 0, 0.568], ["Zr", "4i", 0.3506, 0, 0.2232], ["F", "2a", 0, 0, 0], ["F", "2c", 0, 0, 0.5], ["F", "4h", 0, 0.3866, 0.5], ["F", "4i", 0.2234, 0, 0.8602], ["F", "4i", 0.2871, 0, 0.4256], ["F", "8j", 0.0659, 0.3713, 0.8668], ["F", "8j", 0.0761, 0.1407, 0.3298], ["F", "8j", 0.1844, 0.3488, 0.2825], ["F", "8j", 0.2085, 0.1458, 0.1064]], "relaxed_in": "r²SCAN+U (U = 1 eV on uranium)", "starting_structure": "a guess, made by putting other elements into another crystal's structure, and relaxing or resizing it with learned potentials"}, "ground_state": {"method": "r²SCAN+U", "program": "our DFT code", "energy_above_hull_meV_per_atom": 0, "magnetic_order": "antiferromagnetic", "kind_of_order_is_decided_in_this_method": false}, "notes_on_the_results": {"notes": ["The remaining notes are on the crystal's structure and ground state.", "The magnetic order is undecided, since the lowest states are too close to rank with confidence.", "The gap depends on the order: in r²SCAN+U and on the same k-points, another state, with a net moment of 2.0 μB per formula unit, has a gap that is 0.07 eV narrower."]}, "run_times": {"this_property": ["Our DFT code, r²SCAN+U single point with Bader charges (30 atoms, 96 k-points, spin-polarised): 2.6 min on 16 vCPUs (Intel Xeon)."]}}